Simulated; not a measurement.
{"property": "formation energy and charge levels of a defect in a 2D semiconductor or insulator", "host": "monolayer GaS (GaSe type)", "formula": "GaS", "defect": "Sb on a site of S", "symbol": "Sb_S", "series": ["Atoms on a site of S, in monolayer GaS, with what is put in changing", "Monolayers with Sb on the site of an anion, with the host changing"], "method": "Plane-wave PAW DFT in our DFT code, on a free-standing monolayer that repeats only in its plane, with no symmetry and no vibrations. r²SCAN+rVV10 made 65 rough relaxations in a cell of 48 sites at one k-point, from different sites, remade bonds, random moves and net spins, and from the lowest neutral shapes among 120 relaxations in the learned potential PET-MAD and in another. r²SCAN+rVV10 relaxed the lowest few at each charge in the main cell of 144 sites at Γ, and HSE06, which has no dispersion here, relaxed the lowest few of those, and each charge's shape at the next. r²SCAN+rVV10 also tried HSE06's lowest. rev-vdW-DF2 relaxed only r²SCAN+rVV10's lowest, or failing that HSE06's. Each of these three functionals has its own lattice, which is held. Forces were brought under 0.025 eV/Å. The charges from −2 to +2 were tried. The screened hybrid is a single point on HSE06's structure. It is r²SCAN with a share of exact exchange that follows the sheet's calculated screening, from 15% at short range to 100% at long range. Spin–orbit coupling is only in the values that name it, which are single points with any moment along the normal. Each listed charge's lowest state in the main cell was tested by our DFT code's search for lower electronic states. A charged cell is corrected to a lone defect by our own form of the dielectric-slab correction (after Komsa and others, Phys. Rev. X 4, 031044), with r²SCAN+rVV10's static polarisabilities and the far atoms' potentials.", "lab_check_and_known_error": "This kind missed its lab check for levels, sites and ionisation energies, and passed it for the type of doping. The levels were measured by tunnelling in Mo and W dichalcogenides on substrates, while these sheets are free, and are themselves uncertain by 0.1 to 0.35 eV. With spin–orbit shifts added, HSE06's one-electron levels missed 21 measured depths by 0.30 eV on average (14% of the gap, against a mark of 10%), mostly by being shallower, and ordered 87% of clearly different pairs rightly. Its charge transition levels missed 12 by 0.29 eV (15%), the screened hybrid's by 0.27 (14%), and both ordered only 55% rightly. HSE06 had the measured type of doping in 24 of 26 cases, and the site, shape or spin in 10 of 14, some of them measured on thicker crystals, and two hosts' ionisation energies missed by 3% on average. Before doubtful measurements were set aside those were 25 of 29, 10 of 15 and, for three hosts, 6%. No formation energy was checked against a measurement. In r²SCAN+rVV10, and mostly in Mo and W dichalcogenides, a cell about twice as large moved formation energies and levels by 0.02 eV on average (under 1% of the mean energy or gap), though a shallow carrier's can move by 0.2. In that functional VASP repeated 49 formation energies to 0.02 eV on average (0.7% of their mean size), and 99 levels to under 0.01 eV (0.3% of the gap). In 59 cases from across this kind, a search with three times the starts found an HSE06 state that was over 0.1 eV lower (4% of a typical gap) at 10 of 195 charges, by up to 0.85 eV, though at none in a Mo or W dichalcogenide.", "definitions": "A defect counts as named while its guests stay near their sites and no other atom leaves its own by most of a bond. Other defects of the same atoms, such as swaps, weren't searched in full. Charge transition levels are thermodynamic, between the lowest shapes and spins found at each charge, and include the weakly screened energy of charging a sheet in vacuum. Of the band gaps, only the screened hybrid's and G₀W₀'s have that energy too, so a level just beyond another method's edge (a negative depth) can be inside a free sheet's gap. The screened hybrid's depths can be a few tenths of an eV too large, as its gap is mostly wider than G₀W₀'s and lacks spin–orbit coupling. A substrate or a dielectric would narrow the gap, and make donors and acceptors shallower. A carrier spreads over the cell if its mean weight on the outer half of the atoms is over 60% of that on all. A charge that is only such a carrier isn't counted, and a method that doesn't hold a charge has no value for its levels. A defect that is positive at mid-gap acts as a donor, and one that is negative as an acceptor, while a neutral one may still be a deep trap. There two charges are given where a level lies within 0.1 eV, and a neutral defect's spread carrier counts as given up. The screening length is 2π times the in-plane polarisability. One-electron levels are Kohn–Sham eigenvalues above that method's valence band, aligned by the far atoms with no charge correction. They're among the ten bands on either side of the last filled one, less those that spread over the cell. Without spin or spin–orbit coupling each holds two electrons. HSE06's solid reservoirs have r²SCAN+rVV10's cells, which are scaled to its own minimum unless they hold layers, chains or molecules. In a limit that is rich in one of the host's elements, the monolayer sets the other's, and no further compound is considered. A method in which the monolayer is unstable against its elements has no such limits. Heights count from the bent sheet, and nearest atoms are in Å from the defect's middle, with z along the normal. Moments are Hirshfeld's. A small v is a vacancy.", "notes": ["In HSE06 the level to the charge +2 lies well inside the valence band, and isn't listed.", "At the charge -2, r²SCAN+rVV10 didn't hold a further electron at the defect."], "host_values": {"lattice_constants_Å": {"HSE06": [3.598], "r²SCAN+rVV10": [3.577], "rev-vdW-DF2": [3.61]}, "bonds_in_HSE06_Å": {"Ga–S": [2.33], "Ga–Ga": [2.46]}, "band_gap_eV": {"HSE06": 3.24, "screened hybrid": 4.29, "r²SCAN+rVV10": 2.81, "rev-vdW-DF2": 2.43, "r²SCAN+rVV10 with spin–orbit coupling": 2.8, "G₀W₀ from r²SCAN, on HSE06's structure": 4.25}, "valence_band_from_the_vacuum_eV": {"HSE06": -6.78, "screened hybrid": -7.34, "r²SCAN+rVV10": -6.49, "rev-vdW-DF2": -6.45, "r²SCAN+rVV10 with spin–orbit coupling": -6.49}, "static_screening_length_in_r²SCAN+rVV10_Å": 32.8, "carriers_trapped_by_the_perfect_sheet": {"about": "In the same cells and methods, the sheet with no defect was searched for a pair of holes or of electrons that traps itself, from joined atoms and broken bonds, and in HSE06 for a single carrier, from a few distortions. A positive depth means that they are lower trapped than in the band, and a negative one that the state is metastable. No barrier to trapping was calculated, and none of this was checked against a measurement.", "states": [{"carriers": "two electrons", "structure_in_HSE06": "Of the host's atoms, these have drawn together: Ga–Ga from 4.36 to 2.71 Å. Of the host's atoms, these have drawn apart: Ga–S from 2.33 to 3.26 Å and Ga–S from 2.33 to 3.27 Å.", "transition": "(0/-2)", "below_the_conduction_band_eV": {"HSE06": -0.64, "screened hybrid": -0.13, "r²SCAN+rVV10": -0.77}}, {"carriers": "a hole", "structure_in_HSE06": "No bond is made or broken. The largest moment is 0.12 μB, on Ga.", "transition": "(+1/0)", "above_the_valence_band_eV": {"HSE06": -0.27, "screened hybrid": 0.25}}, {"carriers": "two holes", "structure_in_HSE06": "Of the host's atoms, these have drawn apart: Ga–Ga from 2.46 to 4.32 Å.", "transition": "(+2/0)", "above_the_valence_band_eV": {"HSE06": -0.43, "screened hybrid": 0.01, "r²SCAN+rVV10": -0.83}}]}, "formation_energy_eV_per_formula_unit": {"HSE06": -1.55, "r²SCAN+rVV10": -1.46, "rev-vdW-DF2": -1.28}}, "formation_energy_when_neutral_eV": {"from solid Sb (R-3m) and α-S": {"HSE06": 2.82, "r²SCAN+rVV10": 2.89, "rev-vdW-DF2": 2.65}, "on the two limits": "They are lower bounds, since a guest's own compounds with the host's elements may form first, which can raise them by several eV.", "Ga-rich, with Sb from solid Sb (R-3m)": {"HSE06": 1.27, "r²SCAN+rVV10": 1.42, "rev-vdW-DF2": 1.37}, "S-rich, with Sb from solid Sb (R-3m)": {"HSE06": 2.82, "r²SCAN+rVV10": 2.89, "rev-vdW-DF2": 2.65}}, "charge_with_the_Fermi_level_at_mid_gap": {"HSE06": "-1", "screened hybrid": "-1", "r²SCAN+rVV10": "-1", "rev-vdW-DF2": "-1"}, "charges_stable_within_the_gap": {"HSE06": [1, 0, -1], "screened hybrid": [1, 0, -1]}, "charge_transition_levels": [{"transition": "(+1/0)", "from_the_vacuum_eV": {"HSE06": -6.41, "screened hybrid": -6.63, "r²SCAN+rVV10": -6.59, "rev-vdW-DF2": -6.59, "r²SCAN+rVV10 with spin–orbit coupling": -6.6}, "above_the_valence_band_eV": {"HSE06": 0.36, "screened hybrid": 0.71, "r²SCAN+rVV10": -0.09, "rev-vdW-DF2": -0.15, "r²SCAN+rVV10 with spin–orbit coupling": -0.11}, "below_the_conduction_band_eV": {"HSE06": 2.88, "screened hybrid": 3.58, "r²SCAN+rVV10": 2.9, "rev-vdW-DF2": 2.58, "r²SCAN+rVV10 with spin–orbit coupling": 2.91}}, {"transition": "(0/-1)", "from_the_vacuum_eV": {"HSE06": -5.51, "screened hybrid": -5.53, "r²SCAN+rVV10": -5.5, "rev-vdW-DF2": -5.62, "r²SCAN+rVV10 with spin–orbit coupling": -5.48}, "above_the_valence_band_eV": {"HSE06": 1.26, "screened hybrid": 1.81, "r²SCAN+rVV10": 1.0, "rev-vdW-DF2": 0.83, "r²SCAN+rVV10 with spin–orbit coupling": 1.01}, "below_the_conduction_band_eV": {"HSE06": 1.97, "screened hybrid": 2.48, "r²SCAN+rVV10": 1.81, "rev-vdW-DF2": 1.6, "r²SCAN+rVV10 with spin–orbit coupling": 1.8}}], "agreement_of_the_methods": "HSE06, r²SCAN+rVV10 and rev-vdW-DF2 agree on the sign of the formation energy from the elements, and span 0.24 eV, or 8% of the largest. HSE06, screened hybrid, r²SCAN+rVV10 and rev-vdW-DF2 agree on its charge at mid-gap. From the vacuum, the 4 functionals' (+1/0) levels span 0.22 eV, or 7% of HSE06's gap. From the vacuum, the 4 functionals' (0/-1) levels span 0.12 eV, or 4% of HSE06's gap.", "states": [{"charge": 1, "method": "HSE06", "net_spin_μB": 0, "structure": "One Ga lies 1.15 Å outwards and 0.42 Å sideways from a site of Ga, with 2 S at 2.22 Å and 1 Sb at 2.47 Å. From it, that site's other neighbours are 1 Ga at 3.75 Å. One Sb lies 1.10 Å inwards and 0.41 Å sideways from a site of S, with 4 Ga at 2.47, 2.62 (×2) and 2.71 Å. Those two sites are 2.34 Å apart. The sheet bends by 0.3 Å across the cell.", "Bader_charges_e": ["Ga +1.01", "Sb -0.47"], "one_electron_levels_in_the_gap_eV": {"HSE06": ["0.01: filled, 44% on S, 41% on Ga, 15% on Sb", "2.72: empty, 65% on Ga, 31% on S", "3.10 (×2): empty, 61% on Ga, 36% on S", "3.12: empty, 59% on Ga, 40% on S"], "r²SCAN+rVV10 with spin–orbit coupling": ["2.25 (×2): empty", "2.58 (×2): empty", "2.67 (×4): empty", "2.78 (×2): empty"]}, "charge_correction_eV": 0.82, "nearest_atoms": ["Ga 0.00 -1.25 2.50", "Sb 0.00 0.83 1.18", "S 2.03 -2.11 2.70", "S -2.03 -2.11 2.70", "Ga 0.00 -0.50 -1.17", "Ga 2.10 2.39 0.95", "Ga -2.10 2.39 0.95", "Ga 1.83 -4.10 1.42", "Ga -1.83 -4.10 1.42", "S 1.78 4.32 2.17", "S -1.78 4.33 2.18"], "next_states_found": [{"higher_by_eV": {"HSE06": 0.25}, "net_spin_μB": 0, "structure": "One Sb lies 0.14 Å inwards from a site of S, with 3 Ga at 2.54 Å."}, {"higher_by_eV": {"HSE06": 0.48}, "net_spin_μB": 2, "structure": "One Sb lies 0.27 Å outwards and 0.06 Å sideways from a site of S, with 3 Ga at 2.60, 2.63 and 2.68 Å."}]}, {"charge": 0, "method": "HSE06", "net_spin_μB": 1, "structure": "One Sb lies 0.21 Å outwards from a site of S, with 3 Ga at 2.57 Å.", "largest_moments_μB": ["Sb 0.52", "Ga 0.05", "Ga 0.05", "Ga 0.05"], "Bader_charges_e": ["Sb -0.24"], "one_electron_levels_in_the_gap_eV": {"HSE06": ["0.03 (×2): up, filled, 57% on S, 36% on Ga, 6% on Sb", "0.26: up, filled, 38% on S, 37% on Ga, 25% on Sb", "0.11 (×2): down, filled, 48% on S, 39% on Ga, 14% on Sb", "1.25: down, empty, 44% on Sb, 37% on Ga, 19% on S"], "r²SCAN+rVV10 with spin–orbit coupling": ["0.01: filled", "0.05 (×2): filled", "0.14: filled", "0.24: filled", "0.79: empty"]}, "nearest_atoms": ["Sb 0.00 0.00 2.62", "Ga 1.96 1.13 1.40", "Ga 0.00 -2.26 1.40", "Ga -1.96 1.13 1.40", "S 3.74 0.00 2.38", "S 1.87 3.24 2.38", "S 1.87 -3.24 2.37", "S -1.87 3.24 2.37", "S -1.87 -3.24 2.38", "S -3.74 0.00 2.37"], "next_states_found": [{"higher_by_eV": {"HSE06": 0.19}, "net_spin_μB": 1, "structure": "One Sb lies 0.67 Å outwards and 0.06 Å sideways from a site of S, with 3 Ga at 2.66 (×2) and 2.80 Å."}, {"higher_by_eV": {"HSE06": 0.95}, "net_spin_μB": 1, "structure": "One Ga lies 1.91 Å outwards and 0.20 Å sideways from a site of Ga, with 2 S at 2.38 Å and 1 Sb at 2.59 Å. From it, that site's other neighbours are 1 Ga at 4.37 Å. One Sb lies 1.00 Å inwards and 0.56 Å sideways from a site of S, with 4 Ga at 2.59, 2.61 (×2) and 2.69 Å. Those two sites are 2.34 Å apart. The sheet bends by 0.3 Å across the cell."}]}, {"charge": -1, "method": "HSE06", "net_spin_μB": 0, "structure": "One Sb lies 0.62 Å outwards from a site of S, with 3 Ga at 2.59 Å.", "Bader_charges_e": ["Sb -0.28"], "one_electron_levels_in_the_gap_eV": {"HSE06": ["0.02 (×2): filled, 62% on S, 35% on Ga", "0.40 (×2): filled, 38% on Ga, 36% on S, 26% on Sb", "0.58: filled, 39% on Ga, 31% on Sb, 30% on S"], "r²SCAN+rVV10 with spin–orbit coupling": ["0.02 (×4): filled", "0.27 (×2): filled", "0.45 (×2): filled", "0.54 (×2): filled"]}, "charge_correction_eV": 0.78, "nearest_atoms": ["Sb 0.00 0.00 3.04", "Ga 0.00 -2.05 1.45", "Ga -1.77 1.02 1.45", "Ga 1.77 1.02 1.45", "S 1.86 -3.21 2.36", "S 1.85 3.21 2.36", "S -3.71 -0.01 2.36", "S -1.85 3.21 2.36", "S 3.71 -0.01 2.36", "S -1.86 -3.21 2.36"]}], "lowest_neutral_shapes_of_the_search": [{"method": "r²SCAN+rVV10, roughly, in the small cell", "above_the_lowest_eV": 0.0, "net_spin_μB": 1, "structure": "One Sb lies 0.25 Å outwards from a site of S, with 3 Ga at 2.55 Å."}, {"method": "r²SCAN+rVV10, roughly, in the small cell", "above_the_lowest_eV": 1.05, "net_spin_μB": 1, "structure": "One Ga lies 1.93 Å outwards and 0.23 Å sideways from a site of Ga, with 2 S at 2.36 Å and 1 Sb at 2.58 Å. From it, that site's other neighbours are 1 Ga at 4.36 Å. One Sb lies 0.99 Å inwards and 0.58 Å sideways from a site of S, with 4 Ga at 2.58 (×2), 2.60 and 2.67 Å. Those two sites are 2.32 Å apart."}], "run_times": ["r²SCAN+rVV10 single point in our DFT code (48 atoms): 14 s on 4 vCPUs (AMD EPYC).", "r²SCAN+rVV10 rough relaxations of the search, up to eight in turn, in our DFT code, 16 runs (48 atoms): 28 to 6,135 s each on 4 vCPUs (AMD EPYC 9755).", "relaxations with a learned potential, and not DFT (48 atoms): 4 s on one shared H100.", "relaxations with the learned potential PET-MAD, and not DFT (48 atoms): 82 s on 16 vCPUs (AMD EPYC).", "r²SCAN+rVV10 single point in our DFT code, 6 runs (144 atoms): 38 to 190 s each on 16 vCPUs (AMD EPYC, AMD EPYC 9755, Intel Xeon 6975P-C, Intel Xeon Platinum 8488C).", "r²SCAN+rVV10 relaxation in our DFT code, 10 runs (144 atoms): 104 to 354 s each on 16 vCPUs (AMD EPYC 9755, Intel Xeon 6975P-C, Intel Xeon Platinum 8488C).", "HSE06 single point in our DFT code (144 atoms): 14 s on one H200.", "HSE06 relaxation in our DFT code, 13 runs (144 atoms): 12 to 38 s each on one H100.", "HSE06 search for a lower electronic state in our DFT code, 4 runs (144 atoms): 32 to 42 s each on one H100.", "r²SCAN+rVV10 search for a lower electronic state in our DFT code, 5 runs (144 atoms): 235 to 491 s each on 16 vCPUs (AMD EPYC 9755, Intel Xeon 6975P-C, Intel Xeon Platinum 8488C).", "screened hybrid single point in our DFT code (144 atoms): 35 s on one H200.", "screened hybrid single point with a search for a lower electronic state in our DFT code, 4 runs (144 atoms): 39 to 117 s each on one H100.", "rev-vdW-DF2 single point in our DFT code (144 atoms): 43 s on 16 vCPUs (AMD EPYC).", "rev-vdW-DF2 relaxation with a search for a lower electronic state in our DFT code, 4 runs (144 atoms): 106 to 337 s each on 16 vCPUs (Intel Xeon 6975P-C, Intel Xeon Platinum 8488C).", "r²SCAN+rVV10 spin–orbit single point in our DFT code (144 atoms): 12 s on one H200.", "r²SCAN+rVV10 spin–orbit single point with a search for a lower electronic state in our DFT code, 4 runs (144 atoms): 13 to 35 s each on one H100."]}